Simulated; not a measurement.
{"series": "Guests in place of Sc at the Σ5 (210)[001] symmetric tilt boundary of Al3Sc (L12)", "what_changes": "the guest", "about": "These values are gathered from the members' own records, and the series may have further members that aren't given here. A pair of members is compared in the methods that have both. The methods disagree on it if two put it in opposite orders, each by more than any stated margin, and it's otherwise too close to tell if one is within that margin. Signs are counted likewise. A percentage is null where the mean size is within the margin. Agreement between methods doesn't show that they're right.", "quantities": [{"quantity": "segregation energy, in eV: the guest's lowest form at the boundary less its lowest in the bulk, so negative where it's bound", "methods_and_checks": [{"for": ["Mg in place of Sc", "Al in place of Sc", "Si in place of Sc", "P in place of Sc", "S in place of Sc", "Cl in place of Sc", "Ti in place of Sc", "Ni in place of Sc", "Cu in place of Sc", "Zn in place of Sc", "Mo in place of Sc", "Ru in place of Sc", "Ag in place of Sc", "Ta in place of Sc", "W in place of Sc"], "about": "r²SCAN relaxations, from a learned potential's search, with the other methods as single points on those structures, scaled to their own lattices. They're at 0 K, with one guest in a small periodic cell. A guest is kept to its named sort of site, in the bulk too, though it may prefer another. In our tests on 6 cases in conducting compounds, twice the area moved the lowest segregation energy by 0.03 eV on average (3% of the mean size, and at most 0.05 eV), and the change in the work of separation by 0.02 eV on average (2% of the mean size, and at most 0.03 eV). Harder searches on other potentials found a form over 0.05 eV lower, in the bulk or at the boundary, in 1 of 20 random cases, and on the faces in 1 of 20. The wider cells were of NiAl, RuAl and TiN, the searches were in those, ZrN and TaN, and neither had a silicide or an antisite. Too few measurements could be compared to pass or fail our segregation energies in conducting compounds. Against the only one, a loosely measured free energy in NiAl, r²SCAN bound the guest too strongly, by 438% of the measured size."}, {"for": ["Mn in place of Sc", "Co in place of Sc"], "about": "r²SCAN relaxations, from a learned potential's search, with the other methods as single points on those structures, scaled to their own lattices. They're at 0 K, with one guest in a small periodic cell. A guest is kept to its named sort of site, in the bulk too, though it may prefer another. In our tests on 6 cases in conducting compounds, twice the area moved the lowest segregation energy by 0.03 eV on average (3% of the mean size, and at most 0.05 eV), and the change in the work of separation by 0.02 eV on average (2% of the mean size, and at most 0.03 eV). Harder searches on other potentials found a form over 0.05 eV lower, in the bulk or at the boundary, in 1 of 20 random cases, and on the faces in 1 of 20. The wider cells were of NiAl, RuAl and TiN, the searches were in those, ZrN and TaN, and neither had a silicide or an antisite. Too few measurements could be compared to pass or fail our segregation energies in conducting compounds. Against the only one, a loosely measured free energy in NiAl, r²SCAN bound the guest too strongly, by 438% of the measured size."}], "members": [{"member": "Mg in place of Sc", "r²SCAN": -0.45, "PBEsol": -0.52, "RPBE": -0.46}, {"member": "Al in place of Sc", "r²SCAN": -0.44, "PBEsol": -0.37, "RPBE": -0.34}, {"member": "Si in place of Sc", "r²SCAN": -1.31, "PBEsol": -1.07, "RPBE": -1.05}, {"member": "P in place of Sc", "r²SCAN": -1.46, "PBEsol": -1.34, "RPBE": -1.21}, {"member": "S in place of Sc", "r²SCAN": -1.31, "PBEsol": -1.28, "RPBE": -1.16}, {"member": "Cl in place of Sc", "r²SCAN": -1.32, "PBEsol": -0.99, "RPBE": -1.02}, {"member": "Ti in place of Sc", "r²SCAN": -0.05, "PBEsol": -0.06, "RPBE": -0.05}, {"member": "Mn in place of Sc", "r²SCAN": -0.33, "PBEsol": -0.36, "RPBE": -0.32}, {"member": "Co in place of Sc", "r²SCAN": -1.09, "PBEsol": -1.03, "RPBE": -0.92}, {"member": "Ni in place of Sc", "r²SCAN": -1.21, "PBEsol": -1.13, "RPBE": -1.01}, {"member": "Cu in place of Sc", "r²SCAN": -1.24, "PBEsol": -1.12, "RPBE": -1.01}, {"member": "Zn in place of Sc", "r²SCAN": -0.98, "PBEsol": -0.85, "RPBE": -0.74}, {"member": "Mo in place of Sc", "r²SCAN": -0.42, "PBEsol": -0.39, "RPBE": -0.39}, {"member": "Ru in place of Sc", "r²SCAN": -0.73, "PBEsol": -0.68, "RPBE": -0.62}, {"member": "Ag in place of Sc", "r²SCAN": -1.06, "PBEsol": -0.97, "RPBE": -0.9}, {"member": "Ta in place of Sc", "r²SCAN": -0.14, "PBEsol": -0.14, "RPBE": -0.14}, {"member": "W in place of Sc", "r²SCAN": -0.43, "PBEsol": -0.4, "RPBE": -0.4}], "agreement": {"margin": 0.05, "PBEsol against r²SCAN": {"on_each_member's_sign": {"agree": 16, "disagree": 0, "too_close_to_tell": 1}, "on_each_pair's_order": {"agree": 115, "disagree": 3, "too_close_to_tell": 18}, "mean_difference": 0.0747, "mean_absolute_difference_as_percent_of_the_mean_size": 10.7, "mean_absolute_difference_in_changes_between_members_as_percent_of_their_mean_size": 19.4}, "RPBE against r²SCAN": {"on_each_member's_sign": {"agree": 16, "disagree": 0, "too_close_to_tell": 1}, "on_each_pair's_order": {"agree": 119, "disagree": 0, "too_close_to_tell": 17}, "mean_difference": 0.131, "mean_absolute_difference_as_percent_of_the_mean_size": 16.1, "mean_absolute_difference_in_changes_between_members_as_percent_of_their_mean_size": 22.8}}}, {"quantity": "change in the ideal work of separation, in eV for each guest, when the boundary is parted into two free faces, with the guest in its lowest form on or just under either face", "methods_and_checks": [{"for": ["Mg in place of Sc", "Al in place of Sc", "Si in place of Sc", "P in place of Sc", "S in place of Sc", "Cl in place of Sc", "Ti in place of Sc", "Ni in place of Sc", "Cu in place of Sc", "Zn in place of Sc", "Mo in place of Sc", "Ru in place of Sc", "Ag in place of Sc", "Ta in place of Sc", "W in place of Sc"], "about": "r²SCAN relaxations, from a learned potential's search, with the other methods as single points on those structures, scaled to their own lattices. They're at 0 K, with one guest in a small periodic cell. A guest is kept to its named sort of site, in the bulk too, though it may prefer another. In our tests on 6 cases in conducting compounds, twice the area moved the lowest segregation energy by 0.03 eV on average (3% of the mean size, and at most 0.05 eV), and the change in the work of separation by 0.02 eV on average (2% of the mean size, and at most 0.03 eV). Harder searches on other potentials found a form over 0.05 eV lower, in the bulk or at the boundary, in 1 of 20 random cases, and on the faces in 1 of 20. The wider cells were of NiAl, RuAl and TiN, the searches were in those, ZrN and TaN, and neither had a silicide or an antisite. Too few measurements could be compared to pass or fail our changes to cohesion in conducting compounds. r²SCAN had the right sign for 0 of 2 guests that mechanical tests find to strengthen NiAl's boundaries, or for 2 of 2 with the guest left where the cut finds it. No other compound was checked."}, {"for": ["Mn in place of Sc"], "about": "r²SCAN relaxations, from a learned potential's search, with the other methods as single points on those structures, scaled to their own lattices. They're at 0 K, with one guest in a small periodic cell. A guest is kept to its named sort of site, in the bulk too, though it may prefer another. In our tests on 6 cases in conducting compounds, twice the area moved the lowest segregation energy by 0.03 eV on average (3% of the mean size, and at most 0.05 eV), and the change in the work of separation by 0.02 eV on average (2% of the mean size, and at most 0.03 eV). Harder searches on other potentials found a form over 0.05 eV lower, in the bulk or at the boundary, in 1 of 20 random cases, and on the faces in 1 of 20. The wider cells were of NiAl, RuAl and TiN, the searches were in those, ZrN and TaN, and neither had a silicide or an antisite. Too few measurements could be compared to pass or fail our changes to cohesion in conducting compounds. r²SCAN had the right sign for 0 of 2 guests that mechanical tests find to strengthen NiAl's boundaries, or for 2 of 2 with the guest left where the cut finds it. No other compound was checked."}], "members": [{"member": "Mg in place of Sc", "r²SCAN": -0.58, "PBEsol": -0.57, "RPBE": -0.47}, {"member": "Al in place of Sc", "r²SCAN": -0.41, "PBEsol": -0.47, "RPBE": -0.36}, {"member": "Si in place of Sc", "note": "A form that counts on the faces moves three or more of the host's atoms by over 0.6 Å in this narrow cell, so its energy may depend on the coverage. ", "r²SCAN": -0.46, "PBEsol": -0.29, "RPBE": -0.39}, {"member": "P in place of Sc", "note": "A form on the faces that relaxed about 0.3 eV lower isn't counted, since in it the guest or a host's atom moved to the other element's site.", "r²SCAN": -0.74, "PBEsol": -0.56, "RPBE": -0.69}, {"member": "S in place of Sc", "r²SCAN": -1.94, "PBEsol": -1.59, "RPBE": -1.8}, {"member": "Cl in place of Sc", "r²SCAN": -3.12, "PBEsol": -2.7, "RPBE": -2.9}, {"member": "Ti in place of Sc", "r²SCAN": -0.1, "PBEsol": -0.09, "RPBE": -0.08}, {"member": "Mn in place of Sc", "r²SCAN": -0.21, "PBEsol": -0.19, "RPBE": -0.16}, {"member": "Ni in place of Sc", "r²SCAN": 0.08, "PBEsol": 0.0, "RPBE": 0.08}, {"member": "Cu in place of Sc", "r²SCAN": 0.16, "PBEsol": 0.07, "RPBE": 0.12}, {"member": "Zn in place of Sc", "r²SCAN": -0.21, "PBEsol": -0.19, "RPBE": -0.3}, {"member": "Mo in place of Sc", "r²SCAN": -0.24, "PBEsol": -0.22, "RPBE": -0.19}, {"member": "Ru in place of Sc", "r²SCAN": -0.51, "PBEsol": -0.55, "RPBE": -0.45}, {"member": "Ag in place of Sc", "r²SCAN": -0.26, "PBEsol": -0.3, "RPBE": -0.3}, {"member": "Ta in place of Sc", "r²SCAN": -0.22, "PBEsol": -0.2, "RPBE": -0.19}, {"member": "W in place of Sc", "r²SCAN": -0.3, "PBEsol": -0.28, "RPBE": -0.25}], "agreement": {"margin": 0.05, "PBEsol against r²SCAN": {"on_each_member's_sign": {"agree": 15, "disagree": 0, "too_close_to_tell": 1}, "on_each_pair's_order": {"agree": 102, "disagree": 0, "too_close_to_tell": 18}, "mean_difference": 0.0581, "mean_absolute_difference_as_percent_of_the_mean_size": 16.2, "mean_absolute_difference_in_changes_between_members_as_percent_of_their_mean_size": 20.4}, "RPBE against r²SCAN": {"on_each_member's_sign": {"agree": 16, "disagree": 0}, "on_each_pair's_order": {"agree": 104, "disagree": 0, "too_close_to_tell": 16}, "mean_difference": 0.0456, "mean_absolute_difference_as_percent_of_the_mean_size": 11.2, "mean_absolute_difference_in_changes_between_members_as_percent_of_their_mean_size": 10.8}}}]}